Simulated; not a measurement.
{"formula": "Ag2HfF6", "space_group": "P-62m", "property": "point defect", "of": {"defect": "Ta on Hf's site"}, "method": {"name": "HSE06 supercell at one k-point, with the atoms held where r²SCAN left them after a search in PBEsol, and corrected for its size", "program": "VASP 6.6.1, with our DFT code for the band gap and the permittivities, and pydefect 0.10.1 for the correction"}, "notes": ["Charges from +1 to −1 were calculated, in a supercell of 81 atoms whose images lie 10.2 Å apart. There, at one mean-value k-point, away from Γ, VASP relaxed eleven defect structures with PBEsol, and then, with r²SCAN, the best at each charge that the defect held. A relaxation stops, often at its first step in the second functional, once it is predicted to gain under 4 meV more in the first or 8 meV in the second, and that gain is counted. One that runs out of steps may have up to 50 meV left. The size correction (after Kumagai and Oba) uses a static permittivity of 7.4 to 13.4 by axis.", "Only the nearest neighbours are listed, so longer bonds may be left out.", "Spin–orbit coupling is left out, though it is strong in the 5d shell of Ta, so any level or spin that involves that shell is less sure.", "The remaining notes are on the crystal's structure and ground state.", "r²SCAN puts Cu's and Ag's filled d levels too high, so such a compound's gap is typically 1 to 2 eV too narrow, and can close.", "With spin–orbit coupling a gap in r²SCAN is usually too narrow, so it needn't be nearer the real one than the gap without."], "caution": "Some of these results are doubtful; see the notes after them.", "structure": {"cell": {"a": 6.143, "c": 3.411}, "sites": [["Ag", "2c", "1/3", "2/3", 0], ["Hf", "1b", 0, 0, 0.5], ["F", "3f", 0.2279, 0, 0], ["F", "3g", 0.664, 0, 0.5]], "relaxed_in": "r²SCAN", "starting_structure": "a calculated one, made by putting other elements into a structure from the Materials Project or the Crystallography Open Database and relaxing it with the learned potential PET-OMat"}, "values": {"host_band_gap_eV": 4.57, "stable_charges": [1, 0], "further_charges_may_be_stable": true, "transition_levels": [{"charges": "+1/0", "above_valence_band_eV": null, "below_conduction_band_eV": null}]}, "ground_state": {"method": "r²SCAN", "program": "our DFT code", "energy_above_hull_meV_per_atom": 15, "magnetic_order": "none"}, "notes_on_the_results": {"notes": ["VASP then ran HSE06 on two of the defect's structures and on the perfect cell, with the atoms held. Those are the states that were stable in r²SCAN or might become so, with any other spin that lay lowest in PBEsol but that neither of the two could hold, and the hybrid hasn't tested any other charge. The valence-band top is the perfect cell's highest level, moved by r²SCAN's step from its k-point to the true top, and the gap of 4.6 eV is HSE06's by our DFT code. These values leave out spin–orbit coupling, which narrows the ground state's gap by 0.21 eV.", "As the Fermi level rises through the gap, the defect's charge goes from +1 to 0. (+1/0) isn't settled: at a charge of 0, the study in r²SCAN, with self-interaction taken out, traps its electron, and the hybrid binds it less than that study does, and by under 0.6 eV if at all, on a structure from that study. It isn't known whether the defect can turn negative.", "Counting from the valence-band top, the study from r²SCAN's energies, in the same gap, has (+1/0) at 3.60 eV. That study's energy at a charge of 0 isn't plain r²SCAN's, whose self-interaction tends to spread a carrier. The trapped electron's energy is taken from its orbital, as calculated in the same structure without that carrier.", "At a charge of +1, it has 9 F at 1.97 to 2.12 Å, where Hf had 9 F at 2.06 to 2.21 Å.", "With self-interaction taken out, the study in r²SCAN traps an electron 0.97 eV from the conduction-band bottom, at a charge of 0. Methods can differ by half an eV or more on such a carrier, even on one structure.", "Where Ta has a partly filled d or f shell, its levels are less sure, since its structures and spins come from semilocal functionals, and a hybrid too can misplace such a shell. At a charge of −1 the extra electrons spread widely from each of the search's usual starting structures that settled in PBEsol, whose conduction band lies too low. So four distorted starting structures were relaxed again at a k-point where that band lies 0.85 eV higher. The lowest structure that kept those electrons localised was relaxed in r²SCAN at the usual k-point, but gave no such state there. A DX centre isn't ruled out.", "These further numbers aren't settled. A state at a charge of 0 isn't counted, since a carrier is bound less than in r²SCAN with its self-interaction taken out. If it is counted, then by HSE06's own states, at +1 and 0, (+1/0) lies 0.35 eV below the conduction-band bottom.", "No starting structure put a second electron into the first one's distortion, so a state with two may lie lower than any here, which would deepen its level or add one.", "HSE06 often makes so wide a gap too narrow, by a few tenths of an eV or, in the widest, by over 2 eV, so levels may lie further from one edge or both than is given, and one just inside the true gap may be missed.", "The remaining notes are on the crystal's structure and ground state.", "The crystal lies 15 meV per atom above another structure of this formula, one built by analogy with a form of K₂HfF₆, in space group C2/c."], "on_the_method": {"known_error": "Twenty donors' levels were 0.13 eV from measured ones on average, but the eight deeper than 0.1 eV were 0.3 off and the worst 1.2."}}, "run_times": {"this_property": ["Our DFT code, r²SCAN single point (9 atoms, 112 k-points): 7 s on 4 vCPUs (Intel Xeon 6975P-C).", "Our DFT code, HSE06 single point with band energies (9 atoms, 54 k-points, bands at 1 k-point): 14 s on 16 vCPUs (AMD EPYC).", "Our DFT code, r²SCAN single point with band energies (9 atoms, 225 k-points, bands at 4 k-points): 7 s on 4 vCPUs (Intel Xeon 6975P-C).", "Our DFT code, r²SCAN DFPT Γ-point phonons, permittivity and Born charges with their ground state (9 atoms, 112 k-points, further k-points of its own for the field's response): 44 s on 4 vCPUs (AMD EPYC).", "pydefect, finite-size charge corrections, 15 runs: 2 to 3 s each on 4 vCPUs, summing to 39 s.", "Its runs, timed or not, include those on the perfect crystal, and the semilocal search for the defect's structures."]}}